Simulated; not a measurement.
{"formula": "MgNiIrSn", "space_group": "F-43m", "property": "orbital make-up of the electronic states", "method": {"name": "r²SCAN, with Löwdin's projections of the states", "program": "our DFT code", "known_error": "In our tests on 61 crystals, our DFT code and VASP agreed within 0.05 eV on a centre and 1 point on a share nine times in ten, but another choice of orbitals often changes a share by 10 to 60% of itself, and typically moves a centre by 0.1 eV, or by 0.3 for an early metal's d and 0.7 for a metal's p."}, "notes": ["Our DFT code projects the states on free atoms' orbitals, made orthogonal by Löwdin's method, and our own script averages over energy, so counts and shares are approximate.", "A shell's centre is the mean energy of the middle 80% of its filled states, over all its element's atoms, and its marks are the means around their 10% and 90% points. Its count includes its share of the bonds, so a formally empty shell has one too.", "Energies are from the Fermi level, and states are counted down to −12 eV, or −17 for Sn 5s and Sn 5p. A shell may have gaps between its marks, so its centre is a mean and needn't be a level. Weight in a distant band can pull a mark far out, and the centre too.", "Densities of states are of both spins, and are converged to about 5%, except beside narrow peaks and in dips. Those at the Fermi level are averaged over about 0.1 eV, so beside a steep edge they take in its tail.", "The rest of the states lies in shells that aren't named, such as most elements' outer s, or in no orbital, as between the atoms. Most metals' empty p shells aren't projected on, so their neighbours' counts and shares take in part of that weight.", "These states are calculated without spin–orbit coupling, which would split Ir 5d and Sn 5p."], "caution": "The crystal's structure or ground state is in some doubt; see the notes after the results.", "values": {"filled_shells": {"Ni 3d": {"electrons_per_atom": 9.1, "centre_eV": -1.84, "lower_mark_eV": -3.3, "upper_mark_eV": -0.9}, "Ir 5d": {"electrons_per_atom": 8.5, "centre_eV": -2.97, "lower_mark_eV": -5.0, "upper_mark_eV": -1.3}, "Sn 5s": {"electrons_per_atom": 1.4, "centre_eV": -8.98, "lower_mark_eV": -10.5, "upper_mark_eV": -4.8}, "Sn 5p": {"electrons_per_atom": 3.2, "centre_eV": -4.55, "lower_mark_eV": -6.6, "upper_mark_eV": -1.5}}, "states_at_the_fermi_level_per_eV_per_atom": 0.58, "mean_states_per_eV_per_atom_in_ranges_from_the_fermi_level": {"−1.5 to 0 eV": 0.65, "−0.3 to 0 eV": 0.62, "0 to 0.3 eV": 0.54, "0 to 1.5 eV": 0.37}, "shares_at_the_fermi_level_percent": {"Ni 3d": 37, "Ir 5d": 32, "Sn 5p": 17, "Sn 5s": 2, "the rest": 13}, "states_at_the_fermi_level_per_eV_per_atom_of_its_element": {"Ni 3d": 0.86, "Ir 5d": 0.73, "Sn 5s": 0.053, "Sn 5p": 0.39}}, "structure": {"cell": {"a": 6.241}, "sites": [["Mg", "4a", 0, 0, 0], ["Ni", "4c", 0.25, 0.25, 0.25], ["Ir", "4d", 0.75, 0.75, 0.75], ["Sn", "4b", 0.5, 0.5, 0.5]], "relaxed_in": "r²SCAN", "starting_structure": "a calculated one from the Alexandria database"}, "ground_state": {"method": "r²SCAN", "program": "our DFT code", "energy_above_hull_meV_per_atom": 63, "magnetic_order": "none", "kind_of_order_is_decided_in_this_method": false}, "notes_on_the_results": {"notes": ["Within 1.5 eV of the Fermi level the density of states, per eV and atom and averaged over about 0.1 eV, is highest (2.42) at the lower end of that range. Within 1.5 eV of the Fermi level it is lowest (0.24) at the upper end of that range.", "The remaining notes are on the crystal's structure and ground state.", "The magnetic order is undecided, since the lowest states are too close to rank with confidence."]}, "run_times": {"this_property": ["Our DFT code, r²SCAN single point with density of states (4 atoms, 10×10×10 k-mesh, 18×18×18 k-mesh for the density of states): 18 s on 4 vCPUs (AMD EPYC)."]}}